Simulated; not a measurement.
{"formula": "SiC", "crystal": "4H-SiC", "space_group": "P6_3mc", "property": "how much a point defect lowers the lattice thermal conductivity", "of": {"defect": "Cl on C's site", "site": "2b (0.3333, 0.6667, 0.4381)", "charge": 3, "unpaired_electrons": 0, "guest's_distance_from_that_site_in_r²SCAN_Å": 0.01, "masses_amu": {"Cl": 35.4, "C": 12.0}, "1e20_per_cm3_as_percent_of_the_atoms": 0.1}, "series": ["Defects on C's site in 4H-SiC, at a charge of +3, as scatterers of heat", "Cl on C's site in 4H-SiC, at each charge, as a scatterer of heat", "Cl on C's site in different crystals, at a charge of +3, as a scatterer of heat"], "method": {"programs": "VASP 6.6.1 for the forces, phono3py 4.13 for three-phonon scattering and the Boltzmann equation, FourPhonon 1.3 for four-phonon scattering, and our own scripts for the sum over the three lowest branches, isotope scattering (by Tamura's formula), relaxations, force constants and T-matrix", "steps": ["The defect's spin and starting structure were taken from a separate search of ours in VASP, among several structures.", "It was relaxed in r²SCAN in supercells of 72 and 256 sites, and from r²SCAN's structure in HSE06 and in PBEsol in 72, each at that method's own lattice constants, in a uniform background charge. Since one k-point can distort a defect in the small supercell, r²SCAN relaxed it there with 3 symmetric ones, and the force that one alone then leaves was taken out of the other two methods' relaxations. Its distances and stretching constants are given for the large supercell in r²SCAN, and for the small one in the other two.", "In each of those, force constants were calculated for the guest and its first neighbours, and for any far-moved or spin-bearing atoms and their neighbours, by moves of ±0.02 Å, with symmetry used for equivalent atoms. HSE06 and PBEsol take the change from the small supercell to the large one from r²SCAN. Further out, to about 8 Å, the change in the force constants comes from the defect's strain and the pure crystal's third-order constants.", "Each phonon's rate of scattering is the T-matrix's, which holds to all orders for one defect in an endless crystal (after Mingo and others, 2010). It's averaged over the defect's orientations, multiplied by the concentration, and added to the phonon's other rates. A rate that is given for a frequency is a weighted mean over the phonons within about 12% of it, each scaled to it as the fourth power (or within about 20% and as the square, for the pure crystal's). So near a sharp resonance it can be far from the rate at that very frequency. Mass and bonds interfere, so their separate parts don't add up to the whole. A resonance here is a frequency at which one scattering channel's phase shift rises through an odd multiple of π/2, where that channel scatters as strongly as it can. It may be sharp or very broad, and is counted only if the shift goes on by at least 0.1π before it falls back. The shifts are found with the crystal's spectrum smoothed over about 0.2% of its highest frequency, so a resonance that needs a sharper feature of that spectrum, such as a flat band's edge, isn't counted. In 200 tests on coarser grids of frequencies and wavevectors, 96% gave the same result within 3%. In the others the lowest resonance moved by up to 60%, or was found on only one grid.", "The pure crystal was relaxed in each method, at 0 K and with no thermal expansion. HSE06's was relaxed in r²SCAN with the hybrid's change in the forces and stress added, as found in a supercell of 72 atoms.", "Its harmonic force constants come from moving each atom by ±0.02 Å, in r²SCAN in a supercell of 256 atoms. HSE06's and PBEsol's are those, plus the method's own difference from r²SCAN in 72 atoms. Each supercell has one k-point, away from Γ, and a cutoff of 420 eV. The dipoles' long-range part has VASP's Born charges in PBEsol, and the electronic permittivity in r²SCAN from our DFT code. It's multiplied by 1.02 in HSE06 and 0.92 in PBEsol, as fitted to their distant force constants.", "Its third- and fourth-order constants were fitted to the forces in small, randomly shaken supercells, in r²SCAN and in PBEsol. HSE06 has no fit of its own. It takes r²SCAN's, with the third order multiplied by 1.03, the ratio of the two methods' cubic forces in one shaken supercell.", "The conductivity is the lattice's alone, with three-phonon, four-phonon and natural isotope scattering, and is a mean over directions unless one is named. Relaxation times were summed over a mesh of 3,703 wavevectors, except in the three lowest branches, which our own script summed over 6,000 distinct ones that crowd towards Γ. There the three- and four-phonon rates are interpolated, with the three-phonon ones near Γ calculated on meshes two and four times as fine. For longer waves than were calculated, both are taken to fall as the square of the frequency. What the full solution of the Boltzmann equation adds to the relaxation times' result was taken from a mesh of 1,125 wavevectors, and the tunnelling between branches was added."], "known_error": "This method missed our pass mark against measurements at 300 K. For 11 impurities that give few free carriers, r²SCAN's added thermal resistivity is typically off by a factor of 1.6, either way, where the mark was 1.5. The worst three are off by 2.5 to 3, and the conductivity itself typically by 22%. Of 21 pairs of their samples that differ clearly, 15 are in the right order. A twelfth impurity gave no result. It's much worse for dopants that give free carriers. For five in Si, 3C-SiC and GaN, the measured added resistivity is typically four times r²SCAN's, and can be far more, probably because the carriers' own scattering is left out. So these values aren't those of a crystal with that many free carriers. The change in the force constants is cut off beyond the nearest atoms, in every method alike. Against r²SCAN's own forces for a frozen sound wave, on ten dopants, that put the bonds' part of the scattering off by about 10% in the middle of the acoustic band, and by a typical factor of 1.5 (2.7 at worst) at the lowest frequencies tested, either way. Against published calculations of 12 defects, r²SCAN's added resistivity is within 40% for nine. For three shallow dopants it's about two to four times smaller than theirs, which we haven't explained."}, "results": {"r²SCAN": {"mean_conductivity_at_300_K_without_free_carriers_W_per_m_K": {"pure": 412, "1e17 per cm³": 411, "1e18 per cm³": 404, "1e19 per cm³": 350, "1e20 per cm³": 214, "1e21 per cm³": 92.6}, "defects_per_cm3_that_lower_it_by": {"a tenth": 5.9e+18, "half": 1.1e+20}, "with_1e20_defects_per_cm3": {"fall_at_300_K_percent": 48, "conductivity_at_300_K_with_part_of_the_scattering_W_per_m_K": {"the change of mass alone": 307, "the change of the bonds alone": 249}, "other_conductivities_W_per_m_K": {"across c, at 300 K": {"pure": 438, "with_defects": 219}, "along c, at 300 K": {"pure": 360, "with_defects": 203}, "at 200 K": {"pure": 898, "with_defects": 388}, "at 400 K": {"pure": 260, "with_defects": 151}, "at 600 K": {"pure": 150, "with_defects": 99.1}, "with boundaries that limit free paths to 20 nm, at 300 K": {"pure": 32.1, "with_defects": 23.9}, "with boundaries that limit free paths to 100 nm, at 300 K": {"pure": 93.8, "with_defects": 50.5}, "with boundaries that limit free paths to 1000 nm, at 300 K": {"pure": 233, "with_defects": 102}}, "below_which_half_of_the_heat_is_carried_by_relaxation_times_at_300_K": {"frequency_THz": {"pure": 5.1}, "free_path_nm": {"pure": 700}}, "mean_scattering_rates_of_phonons_at_300_K_per_ns": {"2 THz": {"by_the_defects": 0.19, "by_their_mass_alone": 0.052, "by_their_bonds_alone": 0.13, "in_the_pure_crystal": 1.9}, "3 THz": {"by_the_defects": 1.1, "by_their_mass_alone": 0.28, "by_their_bonds_alone": 0.72, "in_the_pure_crystal": 6.6}, "4 THz": {"by_the_defects": 4.3, "by_their_mass_alone": 1.0, "by_their_bonds_alone": 2.5, "in_the_pure_crystal": 6.6}, "6 THz": {"by_the_defects": 83, "by_their_mass_alone": 7.9, "by_their_bonds_alone": 24, "in_the_pure_crystal": 22}, "8 THz": {"by_the_defects": 160, "by_their_mass_alone": 47, "by_their_bonds_alone": 150, "in_the_pure_crystal": 30}, "12 THz": {"by_the_defects": 95, "by_their_mass_alone": 23, "by_their_bonds_alone": 92, "in_the_pure_crystal": 100}}}, "lowest_resonance": {"frequency_THz": 7.1}, "the_guest's_neighbours": [{"to": "3 Si", "distance_Å": 2.28, "stretching_constant_eV_per_Å2": 2.5}, {"to": "1 Si", "distance_Å": 2.31, "stretching_constant_eV_per_Å2": 2.2}], "C's_neighbours_in_the_pure_crystal": [{"to": "3 Si", "distance_Å": 1.88, "stretching_constant_eV_per_Å2": 10.3}, {"to": "1 Si", "distance_Å": 1.89, "stretching_constant_eV_per_Å2": 9.6}], "principal_stiffnesses_against_moving_that_atom_alone_eV_per_Å2": {"Cl": [10.8, 11.0, 11.0], "C in the pure crystal": [25.0, 25.5, 25.5]}}, "HSE06": {"mean_conductivity_at_300_K_without_free_carriers_W_per_m_K": {"pure": 454, "1e17 per cm³": 453, "1e18 per cm³": 444, "1e19 per cm³": 380, "1e20 per cm³": 225, "1e21 per cm³": 95.3}, "defects_per_cm3_that_lower_it_by": {"a tenth": 5.3e+18, "half": 9.7e+19}, "with_1e20_defects_per_cm3": {"fall_at_300_K_percent": 50, "added_thermal_resistivity_at_300_K_m_K_per_kW": 2.2, "conductivity_at_300_K_with_part_of_the_scattering_W_per_m_K": {"the change of mass alone": 334, "the change of the bonds alone": 264}, "other_conductivities_W_per_m_K": {"across c, at 300 K": {"pure": 482, "with_defects": 230}, "along c, at 300 K": {"pure": 396, "with_defects": 214}, "at 200 K": {"pure": 973, "with_defects": 400}, "at 400 K": {"pure": 287, "with_defects": 160}, "at 600 K": {"pure": 165, "with_defects": 106}, "with boundaries that limit free paths to 20 nm, at 300 K": {"pure": 33.0, "with_defects": 24.5}, "with boundaries that limit free paths to 100 nm, at 300 K": {"pure": 98.2, "with_defects": 51.9}, "with boundaries that limit free paths to 1000 nm, at 300 K": {"pure": 251, "with_defects": 105}}, "below_which_half_of_the_heat_is_carried_by_relaxation_times_at_300_K": {"frequency_THz": {"pure": 5.1}, "free_path_nm": {"pure": 820}}, "mean_scattering_rates_of_phonons_at_300_K_per_ns": {"2 THz": {"by_the_defects": 0.19, "by_their_mass_alone": 0.052, "by_their_bonds_alone": 0.14, "in_the_pure_crystal": 1.8}, "3 THz": {"by_the_defects": 1.1, "by_their_mass_alone": 0.28, "by_their_bonds_alone": 0.74, "in_the_pure_crystal": 6.0}, "4 THz": {"by_the_defects": 4.5, "by_their_mass_alone": 1.0, "in_the_pure_crystal": 5.9}, "6 THz": {"by_the_defects": 94, "by_their_mass_alone": 8.0, "by_their_bonds_alone": 26, "in_the_pure_crystal": 20}, "8 THz": {"by_the_defects": 160, "by_their_mass_alone": 47, "by_their_bonds_alone": 160, "in_the_pure_crystal": 30}, "12 THz": {"by_the_defects": 96, "by_their_mass_alone": 22, "by_their_bonds_alone": 92, "in_the_pure_crystal": 91}}}, "lowest_resonance": {"frequency_THz": 7.0}, "the_guest's_neighbours": [{"to": "3 Si"}, {"to": "1 Si"}], "C's_neighbours_in_the_pure_crystal": [{"to": "3 Si", "distance_Å": 1.88, "stretching_constant_eV_per_Å2": 10.8}, {"to": "1 Si", "distance_Å": 1.89, "stretching_constant_eV_per_Å2": 10.1}], "principal_stiffnesses_against_moving_that_atom_alone_eV_per_Å2": {"Cl": [11.0, 11.2, 11.2], "C in the pure crystal": [25.8, 26.3, 26.3]}}, "PBEsol": {"mean_conductivity_at_300_K_without_free_carriers_W_per_m_K": {"pure": 415, "1e17 per cm³": 414, "1e18 per cm³": 405, "1e19 per cm³": 348, "1e20 per cm³": 204, "1e21 per cm³": 86.7}, "defects_per_cm3_that_lower_it_by": {"a tenth": 5.4e+18, "half": 9.5e+19}, "with_1e20_defects_per_cm3": {"fall_at_300_K_percent": 51, "added_thermal_resistivity_at_300_K_m_K_per_kW": 2.5, "conductivity_at_300_K_with_part_of_the_scattering_W_per_m_K": {"the change of mass alone": 309, "the change of the bonds alone": 242}, "other_conductivities_W_per_m_K": {"across c, at 300 K": {"pure": 440, "with_defects": 209}, "along c, at 300 K": {"pure": 363, "with_defects": 195}, "at 200 K": {"pure": 888, "with_defects": 359}, "at 400 K": {"pure": 262, "with_defects": 146}, "at 600 K": {"pure": 151, "with_defects": 97.4}, "with boundaries that limit free paths to 20 nm, at 300 K": {"pure": 31.6, "with_defects": 23.5}, "with boundaries that limit free paths to 100 nm, at 300 K": {"pure": 92.0, "with_defects": 49.1}, "with boundaries that limit free paths to 1000 nm, at 300 K": {"pure": 230, "with_defects": 97.8}}, "below_which_half_of_the_heat_is_carried_by_relaxation_times_at_300_K": {"frequency_THz": {"pure": 4.9}, "free_path_nm": {"pure": 850}}, "mean_scattering_rates_of_phonons_at_300_K_per_ns": {"2 THz": {"by_the_defects": 0.23, "by_their_mass_alone": 0.06, "by_their_bonds_alone": 0.16, "in_the_pure_crystal": 2.2}, "3 THz": {"by_the_defects": 1.4, "by_their_mass_alone": 0.33, "by_their_bonds_alone": 0.89, "in_the_pure_crystal": 6.0}, "4 THz": {"by_the_defects": 5.9, "by_their_mass_alone": 1.2, "by_their_bonds_alone": 3.2, "in_the_pure_crystal": 5.8}, "6 THz": {"by_the_defects": 170, "by_their_mass_alone": 11, "by_their_bonds_alone": 41, "in_the_pure_crystal": 23}, "8 THz": {"by_the_defects": 140, "by_their_mass_alone": 48, "by_their_bonds_alone": 140, "in_the_pure_crystal": 35}, "12 THz": {"by_the_defects": 87, "by_their_mass_alone": 21, "by_their_bonds_alone": 85, "in_the_pure_crystal": 100}}}, "lowest_resonance": {"frequency_THz": 6.5}, "the_guest's_neighbours": [{"to": "3 Si"}, {"to": "1 Si"}], "C's_neighbours_in_the_pure_crystal": [{"to": "3 Si", "distance_Å": 1.88, "stretching_constant_eV_per_Å2": 10.4}, {"to": "1 Si", "distance_Å": 1.9, "stretching_constant_eV_per_Å2": 9.7}], "principal_stiffnesses_against_moving_that_atom_alone_eV_per_Å2": {"Cl": [10.1, 10.2, 10.2], "C in the pure crystal": [23.9, 24.5, 24.5]}}}, "structure": {"host": {"cell_in_Å": {"r²SCAN": {"a": 3.076, "c": 10.071}, "HSE06": {"a": 3.069, "c": 10.048}, "PBEsol": {"a": 3.079, "c": 10.08}}, "sites_in_r²SCAN": [["Si", "2a", 0.0, 0.0, 0.0], ["Si", "2b", 0.3333, 0.6667, 0.25], ["C", "2a", 0.0, 0.0, 0.1874], ["C", "2b", 0.3333, 0.6667, 0.4381]], "starting_structure": "a calculated one from the Alexandria database"}, "the_guest's_place_in_r²SCAN_as_fractions_of_the_cell": [0.332, 0.666, 0.437], "nearby_atoms_in_r²SCAN_in_Å_from_the_guest_with_x_along_a_and_y_in_the_plane_of_a_and_b": [["Cl", 0.0, 0.0, 0.0], ["Si", 0.01, -2.14, 0.77], ["Si", -1.85, 1.08, 0.77], ["Si", 1.86, 1.07, 0.77], ["Si", 0.0, 0.0, -2.31], ["C", -3.09, 0.0, 0.01], ["C", -1.55, -2.68, 0.01], ["C", -1.54, 2.69, 0.0], ["C", 1.56, -2.68, 0.0], ["C", 3.1, 0.0, 0.01], ["C", 1.55, 2.69, 0.01], ["C", 0.0, -1.78, 2.55], ["C", -1.54, 0.9, 2.55], ["C", 1.55, 0.89, 2.55], ["C", 0.0, -1.8, -2.55], ["C", -1.55, 0.9, -2.55], ["C", 1.56, 0.9, -2.55]]}, "notes": {"on all the methods": ["These values are for this defect alone, spread at random, with no clusters or precipitates. The higher concentrations may be far more than the crystal can dissolve.", "A charged defect comes with free carriers or with other defects that balance its charge, and their own scattering is left out, as is any heat that carriers conduct. For a shallow dopant, the free carriers can scatter more than the dopant does.", "The charge's pull on the ions is included only within the supercell. In 16 tests in r²SCAN, carrying it on to 11 Å by Coulomb's law typically raised the added resistivity by about 10% (from −4 to +21%), so it's probably a little low here, unless other charges screen that pull. The rates at the lowest frequencies typically rose by half, and at most nearly threefold, while some others fell. In 56 more tests it moved the lowest resonance by over 10% in about a tenth, and at most by a factor of two.", "Spin–orbit coupling is left out.", "In r²SCAN, the added resistivity at 1e20 per cm³ changes by 2.3% without the finest mesh of wavevectors, by relaxation times.", "In the small supercell, one k-point leaves a force of up to 0.11 eV/Å in r²SCAN on the structure that was relaxed with several. So the defect feels its periodic images strongly there, and the other methods' differences from r²SCAN are less sure.", "The pure crystal's own force constants and scattering rates were calculated once beforehand, in 392 core-hours, which the runs below leave out.", "VASP prints its BRMIX warning once in a charged cell's first, rough run, since that starts from neutral atoms' density. That one is harmless."]}, "run_times": ["r²SCAN relaxation in VASP, 3 runs (72 to 256 atoms): 323 to 1,572 s each on 32 vCPUs (AMD EPYC, Intel Xeon).", "r²SCAN relaxation in VASP (72 atoms): 67 s on 16 vCPUs (AMD EPYC).", "r²SCAN force constants in VASP (72 atoms): 853 s on 16 vCPUs (AMD EPYC).", "the change in the force constants, and the supercell's stability, 4 runs: 2 to 3 s each on 4 vCPUs (AMD EPYC).", "r²SCAN force constants in VASP, 6 runs (256 atoms): 1,189 to 2,788 s each on 32 vCPUs (AMD EPYC, Intel Xeon).", "the T-matrix, and the Boltzmann equation in phono3py, 3 runs: 263 to 346 s each on 16 vCPUs (AMD EPYC, Intel Xeon).", "the scattering's phase shifts, for any resonances, 3 runs: 74 to 96 s each on 16 vCPUs (AMD EPYC, Intel Xeon).", "HSE06 relaxation in VASP (72 atoms): 231 s on 16 vCPUs (AMD EPYC).", "HSE06 force constants in VASP, 2 runs (72 atoms): 316 to 2,020 s each on 16 vCPUs (AMD EPYC, Intel Xeon).", "PBEsol relaxation in VASP (72 atoms): 47 s on 16 vCPUs (AMD EPYC).", "PBEsol force constants in VASP (72 atoms): 628 s on 16 vCPUs (AMD EPYC)."]}